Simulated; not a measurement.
{"formula": "Rb3AcNp2O9", "space_group": "P-3m1", "property": "band gap", "method": {"name": "HSE06, without phonons or spin–orbit coupling", "program": "dft", "known_error": "We have no test on such magnets, and in our tests on four magnetic dioxides of actinides HSE06 missed the measured gap by 0.3 eV on average."}, "notes": ["Spin–orbit coupling, which is left out, splits a partly filled f shell, and may change this gap markedly.", "The remaining notes are on the crystal's structure and ground state.", "A partly filled 5f shell has several states in r²SCAN, and a calculation can end in one that is up to 0.1 eV per atom above the lowest, with another gap and another ranking of the magnetic orders.", "The ground state's moments on neptunium are the spins alone, without the orbital moments that spin–orbit coupling brings. The real moments on neptunium, and their order, may be quite different, or they may vanish.", "r²SCAN puts the filled 5f levels of neptunium too high and the empty ones too low, so the real gap may be much wider than r²SCAN's, as it was by 1.5 to 2 eV in our tests of three dioxides.", "r²SCAN can choose the wrong magnetic order, or give one to a crystal that really has none."], "structure": {"cell": {"a": 6.239, "c": 7.691}, "sites": [["Rb", "1a", 0, 0, 0], ["Rb", "2d", "1/3", "2/3", 0.3314], ["Ac", "1b", 0, 0, 0.5], ["Np", "2d", "1/3", "2/3", 0.8446], ["O", "3e", 0.5, 0, 0], ["O", "6i", 0.1824, 0.8176, 0.6926]], "relaxed_in": "r²SCAN", "starting_structure": "a calculated one from the Alexandria database"}, "values": {"band_gap_eV": 3.61, "gap_type": "direct", "valence_top_at": "Γ", "conduction_bottom_at": "Γ", "least_direct_gap_eV": 3.61, "band_gap_with_spin_orbit_eV": null}, "ground_state": {"method": "r²SCAN", "program": "dft", "energy_above_hull_meV_per_atom": 23, "band_gap_eV": 2.03, "band_gap_with_spin_orbit_eV": 1.73, "magnetic_order": "antiferromagnetic"}, "notes_on_the_results": {"notes": ["HSE06 with spin–orbit coupling isn't set up here for magnets. The change that the coupling makes in r²SCAN would leave a gap of 3.31 eV, but what it does to this partly filled shell there needn't hold in HSE06."]}, "run_times": {"this_property": ["HSE06 single point with band energies, 2 runs (15 atoms, 36 k-points, bands at 3 k-points, spin-polarised): 87 s to 3.6 min each on 32 vCPUs.", "PBEsol+U single point, 2 runs (15 atoms, 18 k-points, spin-polarised): 21 to 22 s each on 4 vCPUs.", "PBEsol+U search for the lowest filling of the orbitals (15 atoms, 18 k-points, spin-polarised, light settings): 67 s on 4 vCPUs (Intel Xeon).", "Together these used 2.8 vCPU-hours."]}}